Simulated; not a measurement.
{"formula": "Na2SiS3", "space_group": "P2_1/c", "property": "electric field gradients and quadrupole couplings", "method": {"name": "r²SCAN", "program": "our DFT code", "known_error": "In our tests on 74 crystals, 83 quadrupole couplings of various elements lay typically 10% from the measured ones, and within 25% four times in five, though small ones can be far off."}, "notes": ["The gradients are for atoms at rest. Vzz is the tensor's principal value of largest size. A coupling is the size of eQVzz/h, for the isotope's tabulated quadrupole moment Q (Stone, IAEA, INDC(NDS)-0833, 2021). A site's number counts its element's sites in the structure's order.", "The remaining notes are on the crystal's structure and ground state.", "The gap in r²SCAN is typically 20 to 30% too narrow, by our tests."], "caution": "Some of these results are doubtful; see the notes after them.", "values": {"sites": {"Na1": {"Vzz_1e21_V_per_m2": 0.91, "asymmetry": 0.46, "Vzz_axis": "at 82° to its shortest bond (to S)", "isotope": "23Na", "quadrupole_coupling_size_MHz": 2.3, "highest_NQR_line_MHz": 1.19}, "Na2": {"Vzz_1e21_V_per_m2": 0.41, "asymmetry": 0.95, "Vzz_axis": "at 69° to its shortest bond (to S)", "isotope": "23Na", "quadrupole_coupling_size_MHz": 1.03, "highest_NQR_line_MHz": 0.587}, "Si": {"Vzz_1e21_V_per_m2": 3.05, "asymmetry": 0.97}, "S1": {"Vzz_1e21_V_per_m2": 11.2, "asymmetry": 0.08, "isotope": "33S", "quadrupole_coupling_size_MHz": 18.8, "highest_NQR_line_MHz": 9.39}, "S2": {"Vzz_1e21_V_per_m2": 12.3, "asymmetry": 0.14, "isotope": "33S", "quadrupole_coupling_size_MHz": 20.6, "highest_NQR_line_MHz": 10.3}, "S3": {"Vzz_1e21_V_per_m2": 11.5, "asymmetry": 0.95, "isotope": "33S", "quadrupole_coupling_size_MHz": 19.3, "highest_NQR_line_MHz": 11.0}}}, "structure": {"cell": {"a": 6.804, "b": 15.162, "c": 5.762, "beta": 113.89}, "sites": [["Na", "4e", 0.0555, 0.1666, 0.019], ["Na", "4e", 0.2849, 0.5331, 0.1596], ["Si", "4e", 0.4536, 0.1726, 0.6552], ["S", "4e", 0.1283, 0.1442, 0.554], ["S", "4e", 0.3309, 0.5712, 0.668], ["S", "4e", 0.4719, 0.6974, 0.1741]], "relaxed_in": "r²SCAN", "starting_structure": "a guess, made by putting other elements into another crystal's structure, and relaxing or resizing it with learned potentials"}, "ground_state": {"method": "r²SCAN", "program": "our DFT code", "energy_above_hull_meV_per_atom": 0, "magnetic_order": "none"}, "notes_on_the_results": {"notes": ["Where the asymmetry is near 1, Vzz's sign and axis say little.", "The remaining notes are on the crystal's structure and ground state.", "Only estimates put some other structures of this formula higher, so one may still be lower. They rest partly on a stored DFT result in ABINIT's r²SCAN, shifted by a fit to the scale of our DFT code's r²SCAN, and partly on a structure that a learned potential relaxed, and DFT didn't."]}, "run_times": {"this_property": ["Our DFT code, r²SCAN single point with electric field gradients (24 atoms, 84 k-points): 11 s on 16 vCPUs (Intel Xeon)."]}}